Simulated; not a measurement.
{"formula": "Co2RuGa4", "space_group": "I4/mmm", "property": "Bader charges", "method": {"name": "r²SCAN, with Bader's analysis of the density", "program": "our DFT code", "known_error": "In our tests on over 100 crystals, our DFT code's and VASP's mean charges of an element differed by 0.01 e in the median, and by about 0.3 e at most, in perchlorates, where our DFT code's match a calculation with all the electrons."}, "notes": ["A Bader charge is not an oxidation state: in a salt it's usually smaller, and in an alloy it also counts how the atoms share the space.", "Our own script averages the atoms' charges, and gives any maximum of the density on a bond between two like atoms of a non-metal or metalloid to those atoms.", "Electrons between the atoms, as in an electride, count as an atom's unless the density has a maximum there.", "The remaining notes are on the crystal's structure and ground state.", "r²SCAN puts the magnetic metals Cr, Fe and Co too low in energy beside many of their compounds, so one that has been made can seem unstable, most of all where that element is among its competing phases.", "r²SCAN can give a metal moments that are too large, or that the real one lacks, and can choose the wrong order."], "caution": "The crystal's structure or ground state is in some doubt; see the notes after the results.", "structure": {"cell": {"a": 5.74, "c": 5.818}, "sites": [["Co", "4c", 0, 0.5, 0], ["Ru", "2a", 0, 0, 0], ["Ga", "8f", 0.25, 0.25, 0.25]], "relaxed_in": "r²SCAN", "starting_structure": "a calculated one from the Alexandria database"}, "values": {"mean_charges_e": {"Co": -0.31, "Ru": -0.79, "Ga": 0.35}, "mean_basin_volumes_Å3": {"Co": 12.9, "Ru": 17.0, "Ga": 13.3}}, "ground_state": {"method": "r²SCAN", "program": "our DFT code", "energy_above_hull_meV_per_atom": 84, "magnetic_order": "ferrimagnetic", "kind_of_order_is_decided_in_this_method": false}, "notes_on_the_results": {"notes": ["The remaining notes are on the crystal's structure and ground state.", "The magnetic order is undecided, since the lowest states are too close to rank with confidence."]}, "run_times": {"this_property": ["Our DFT code, r²SCAN single point with Bader charges (7 atoms, 864 k-points, spin-polarised): 39 s on 4 vCPUs (AMD EPYC)."]}}